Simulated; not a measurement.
{"formula": "NdCdTl", "space_group": "P6_3/mmc", "property": "relaxed structure and formation energy", "method": {"name": "r²SCAN", "program": "our DFT code", "known_error": "On compounds of trivalent lanthanides with 4f in the core in our tests, it missed measured volumes by 1.5% and five formation enthalpies by 0.1 eV per atom on average. Its competing phases and elements may have used one too. Put on one zero, their energies agreed within 0.13 meV per atom in nine of ten, but about one magnetic run in fifty ended in another state."}, "notes": ["A learned potential took the relaxation's first steps, and DFT finished it. No distortion of lower symmetry was looked for, except any that an order of spins or orbitals brings, so the crystal may be unstable against one.", "The values with spin–orbit coupling rest on a further run, with no atom moved and the spins started along c. All the others leave it out. In our tests on six compounds, our DFT code and VASP differed by 0.01 eV per atom on average in the coupling's effect on the formation energy.", "The hull is built from a list of measured and predicted phases of these elements, in the same method. Most of those were relaxed by a learned potential and then loosely by DFT, which in a few left the potential's cell as it was.", "The states at the Fermi level are averaged over about 0.1 eV.", "The formation energy is relative to double hcp Nd, hcp Cd and hcp Tl.", "A real form can lie above another if it is made at high pressure or temperature. DFT can also misrank two forms, as r²SCAN puts rutile above anatase, and hcp Co above bcc.", "Nd is calculated as trivalent, with its 4f electrons held in the core, so their moment and levels are left out. Its PAW file is pslibrary's, regenerated with an added f projector that was set by agreement with VASP.", "Holding 4f in the core leaves false steps in formation energy from one lanthanide to the next. The energy above the hull mostly cancels these steps. A frozen 4f shell overstates the lanthanides' contraction. In our r²SCAN tests against measured cells, insulators' volumes were typically 2% too large with Pr or Nd and 1 to 2% too small with Dy to Tm, against 0.5% too large with Y, La or Lu.", "Its values with spin–orbit coupling are our DFT code's without it, plus the changes that VASP finds in r²SCAN, since our DFT code can't add it with our PAW files that hold 4f electrons in the core."], "caution": "Some of these results are doubtful; see the notes after them.", "structure": {"cell": {"a": 4.952, "c": 7.584}, "sites": [["Nd", "2a", 0, 0, 0], ["Cd", "2c", "1/3", "2/3", 0.25], ["Tl", "2d", "1/3", "2/3", 0.75]], "relaxed_in": "r²SCAN", "before_relaxation": {"source": "a calculated one from the Materials Project", "space_group": "P6_3/mmc", "cell": {"a": 4.946, "c": 7.625}, "sites": [["Nd", "2a", 0, 0, 0], ["Cd", "2c", "1/3", "2/3", 0.25], ["Tl", "2d", "1/3", "2/3", 0.75]]}}, "values": {"formation_energy_eV_per_atom": -0.433, "energy_above_hull_meV_per_atom": 54, "band_gap_eV": 0.0, "states_at_fermi_level_per_eV_per_atom": 0.5, "unenhanced_sommerfeld_coefficient_mJ_per_K2_per_mol_of_atoms": 1.17, "density_g_per_cm3": 9.51, "volume_Å3_per_atom": 26.84, "magnetic_order_without_4f_moments": "ferromagnetic", "kind_of_order_is_decided_in_this_method": false, "net_moment_without_4f_moments_μB_per_formula_unit": 0.28, "formation_energy_with_spin_orbit_eV_per_atom": -0.456, "band_gap_with_spin_orbit_eV": 0.0, "dimensions_of_bonding": 3, "is_polar": false, "nearest_neighbours_Å": {"Cd–Tl": 2.86, "Nd–Cd": 3.43}, "neighbours": {"Nd": "6 Cd at 3.43 Å, 6 Tl at 3.43 Å and 2 Nd at 3.79 Å", "Cd": "3 Tl at 2.86 Å and 6 Nd at 3.43 Å", "Tl": "3 Cd at 2.86 Å and 6 Nd at 3.43 Å"}, "lowest_mixture_of_other_formulas": [{"formula": "Nd3Cd4Tl2", "space_group": "P-62m", "share_of_atoms": 0.75, "formation_energy_eV_per_atom": -0.469, "structure_is_from": "OQMD"}, {"formula": "Nd3Tl5", "space_group": "Cmcm", "share_of_atoms": 0.167, "formation_energy_eV_per_atom": -0.501, "structure_is_from": "the Materials Project"}, {"formula": "NdTl3", "space_group": "Pm-3m", "share_of_atoms": 0.083, "formation_energy_eV_per_atom": -0.392, "structure_is_from": "the Materials Project"}], "energy_above_that_mixture_meV_per_atom": 35}, "notes_on_the_results": {"notes": ["Its only moments lie outside the 4f shells of Nd. The real crystal's order would be set by the 4f moments, which are left out.", "The crystal lies 54 meV per atom above another structure of this formula, one from OQMD in space group P6_3mc. That structure has a formation energy of −0.487 eV per atom and 27.0 Å³ per atom, and is listed with 6 atoms in its primitive cell. On its own mesh of k-points, that structure's gap is zero in r²SCAN.", "The relaxed crystal is itself among the listed phases, one from the Materials Project, and the Materials Project or the COD lists a sample in its space group.", "The magnetic order is undecided, since a rougher run with opposed spins, which are slight within the atomic spheres, ended near or below parallel spins and wasn't followed up. DFT often gives a metal weak moments, outside its 4f shells, that the real one lacks, so this one's may not be real.", "Its states at the Fermi level have no value with spin–orbit coupling, since the ground state and the further runs with it and without it don't all have the same net moment, which may or may not be the coupling's doing."]}, "run_times": {"relaxation_and_ground_state": ["Our DFT code, r²SCAN single point, 13 runs: from 7 s (6 atoms, 245 k-points, light settings) to 27 s (12 atoms, 147 k-points, spin-polarised, light settings) on 4 vCPUs (AMD EPYC), summing to 3.4 min.", "Our DFT code, r²SCAN relaxation (6 atoms, 320 k-points, spin-polarised, 5 steps): 15 s on 16 vCPUs (AMD EPYC).", "Our DFT code, r²SCAN single point with band energies (6 atoms, 700 k-points, bands at 129 k-points, spin-polarised): 14 s on 16 vCPUs (AMD EPYC)."]}}